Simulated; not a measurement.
{"formula": "MgMnO(PO4)", "space_group": "Cc", "property": "altermagnetism and spin splitting", "method": {"name": "r²SCAN+U (U = 1.7 eV on Mn)", "program": "dft", "known_error": "Its classing of a given order agreed with a second analysis for all 137 antiferromagnets in our tests, so it is as sure as the calculated order and structure."}, "notes": ["The remaining notes are on the crystal's structure and ground state.", "In our tests on oxides, the gap in r²SCAN with a U missed measured ones by 0.5 eV on average, and was about as often too wide as too narrow.", "r²SCAN+U can choose the wrong magnetic order, or give one to a crystal that really has none."], "values": {"is_altermagnet": false, "largest_spin_moment_within_a_sphere_μB": 3.3, "best_other_order_less_best_altermagnet_meV_per_magnetic_atom": -15}, "structure": {"cell": {"a": 6.769, "b": 8.294, "c": 6.79, "beta": 113.69}, "sites": [["Mg", "4a", 0, 0.1823, 0], ["Mn", "4a", 0.0647, 0.4911, 0.7987], ["P", "4a", 0.0826, 0.1451, 0.5565], ["O", "4a", 0.0214, 0.2373, 0.7187], ["O", "4a", 0.0715, 0.4114, 0.0563], ["O", "4a", 0.1754, 0.2641, 0.4417], ["O", "4a", 0.2388, 0.0045, 0.668], ["O", "4a", 0.3898, 0.4501, 0.8932]], "relaxed_in": "r²SCAN+U (U = 1.7 eV on Mn)", "starting_structure": "a calculated one from the Materials Project"}, "ground_state": {"method": "r²SCAN+U", "program": "dft", "energy_above_hull_meV_per_atom": 46, "magnetic_order": "antiferromagnetic"}, "notes_on_the_results": {"notes": ["In the calculated order, spins are parallel out to 3.40 Å, and opposed in all of the Mn–Mn pairs at 5.35 Å and in all at 5.45 Å. The real crystal's pattern can be another.", "It isn't an altermagnet, since a translation takes one spin's atoms to the other's, which makes the two spins' bands the same at every k-point. Of the orders that were searched, the best altermagnet lies 15 meV per Mn higher. That compares the best order of each sort on the structure and k-points of the search's rougher runs, and so leaves out what each gains by relaxing."]}}